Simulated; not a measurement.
{"formula": "C7H8ClN3O4S2", "space_group": "P2_1", "property": "electric field gradients and quadrupole couplings", "method": {"name": "r²SCAN+rVV10", "program": "dft", "known_error": "In our tests on 74 crystals, 83 quadrupole couplings of various elements lay typically 10% from the measured ones, and within 25% four times in five, though small ones can be far off."}, "notes": ["The gradients are for atoms at rest. Vzz is the tensor's principal value of largest size. A coupling is the size of eQVzz/h, for the isotope's tabulated quadrupole moment Q (Stone, IAEA, INDC(NDS)-0833, 2021). A site's number counts its element's sites in the structure's order.", "Our tests had no ²H, and no ¹⁴N in a molecule. Where water or a CH₃, NH₃ or NH₄ group turns, a measured coupling is an average, and can be far smaller.", "The remaining notes are on the crystal's structure and ground state.", "In a crystal of molecules, the gap in r²SCAN+rVV10 was typically 35 to 45% narrower than by G₀W₀ in our tests."], "caution": "Some of these results are doubtful; see the notes after them.", "structure": {"cell": {"a": 7.219, "b": 8.475, "c": 9.9, "beta": 111.1}, "sites": [["C", "2a", 0.0091, 0, 0.0811], ["C", "2a", 0.0001, 0.5268, 0.5432], ["C", "2a", 0.068, 0.9951, 0.3426], ["C", "2a", 0.1164, 0.9932, 0.5976], ["C", "2a", 0.2635, 0.9343, 0.3809], ["C", "2a", 0.3101, 0.9323, 0.6345], ["C", "2a", 0.382, 0.9061, 0.5237], ["H", "2a", 0.0286, 0.381, 0.9626], ["H", "2a", 0.0707, 0.5839, 0.0031], ["H", "2a", 0.1482, 0.5733, 0.568], ["H", "2a", 0.1819, 0.5787, 0.8128], ["H", "2a", 0.2666, 0.1368, 0.1496], ["H", "2a", 0.385, 0.0371, 0.9624], ["H", "2a", 0.4437, 0.6206, 0.1023], ["H", "2a", 0.4679, 0.3628, 0.45], ["O", "2a", 0.2952, 0.7422, 0.1853], ["O", "2a", 0.3491, 0.3381, 0.1974], ["O", "2a", 0.3586, 0.7581, 0.8624], ["O", "2a", 0.4406, 0.4419, 0.7128], ["N", "2a", 0.0492, 0.5257, 0.7949], ["N", "2a", 0.2221, 0.0231, 0.1169], ["N", "2a", 0.4952, 0.0214, 0.9225], ["S", "2a", 0.3539, 0.8988, 0.2426], ["S", "2a", 0.4604, 0.8772, 0.8114], ["Cl", "2a", 0.014, 0.0283, 0.7279]], "relaxed_in": "r²SCAN+rVV10", "starting_structure": "a measured one from the Crystallography Open Database"}, "values": {"sites": {"C1": {"Vzz_1e21_V_per_m2": -3.37, "asymmetry": 0.94}, "C2": {"Vzz_1e21_V_per_m2": 1.47, "asymmetry": 0.51}, "C3": {"Vzz_1e21_V_per_m2": 2.64, "asymmetry": 0.83}, "C4": {"Vzz_1e21_V_per_m2": -3.32, "asymmetry": 0.43}, "C5": {"Vzz_1e21_V_per_m2": 1.45, "asymmetry": 0.36}, "C6": {"Vzz_1e21_V_per_m2": 1.36, "asymmetry": 0.46}, "C7": {"Vzz_1e21_V_per_m2": 3.3, "asymmetry": 0.28}, "H1": {"Vzz_1e21_V_per_m2": 2.66, "asymmetry": 0.06, "isotope": "2H", "quadrupole_coupling_size_MHz": 0.184, "highest_NQR_line_MHz": 0.14}, "H2": {"Vzz_1e21_V_per_m2": 2.63, "asymmetry": 0.07, "isotope": "2H", "quadrupole_coupling_size_MHz": 0.182, "highest_NQR_line_MHz": 0.139}, "H3": {"Vzz_1e21_V_per_m2": 2.84, "asymmetry": 0.1, "isotope": "2H", "quadrupole_coupling_size_MHz": 0.197, "highest_NQR_line_MHz": 0.153}, "H4": {"Vzz_1e21_V_per_m2": 3.32, "asymmetry": 0.23, "isotope": "2H", "quadrupole_coupling_size_MHz": 0.229, "highest_NQR_line_MHz": 0.185}, "H5": {"Vzz_1e21_V_per_m2": 2.86, "asymmetry": 0.17, "isotope": "2H", "quadrupole_coupling_size_MHz": 0.197, "highest_NQR_line_MHz": 0.156}, "H6": {"Vzz_1e21_V_per_m2": 3.42, "asymmetry": 0.17, "isotope": "2H", "quadrupole_coupling_size_MHz": 0.236, "highest_NQR_line_MHz": 0.187}, "H7": {"Vzz_1e21_V_per_m2": 3.21, "asymmetry": 0.16, "isotope": "2H", "quadrupole_coupling_size_MHz": 0.222, "highest_NQR_line_MHz": 0.175}, "H8": {"Vzz_1e21_V_per_m2": 2.81, "asymmetry": 0.05, "isotope": "2H", "quadrupole_coupling_size_MHz": 0.194, "highest_NQR_line_MHz": 0.148}, "O1": {"Vzz_1e21_V_per_m2": 11.8, "asymmetry": 0.16, "isotope": "17O", "quadrupole_coupling_size_MHz": 7.28, "highest_NQR_line_MHz": 2.17}, "O2": {"Vzz_1e21_V_per_m2": 11.9, "asymmetry": 0.25, "isotope": "17O", "quadrupole_coupling_size_MHz": 7.39, "highest_NQR_line_MHz": 2.19}, "O3": {"Vzz_1e21_V_per_m2": 12.2, "asymmetry": 0.14, "isotope": "17O", "quadrupole_coupling_size_MHz": 7.53, "highest_NQR_line_MHz": 2.25}, "O4": {"Vzz_1e21_V_per_m2": 11.7, "asymmetry": 0.11, "isotope": "17O", "quadrupole_coupling_size_MHz": 7.26, "highest_NQR_line_MHz": 2.17}, "N1": {"Vzz_1e21_V_per_m2": -8.86, "asymmetry": 0.32, "isotope": "14N", "quadrupole_coupling_size_MHz": 4.38, "highest_NQR_line_MHz": 3.63}, "N2": {"Vzz_1e21_V_per_m2": -9.03, "asymmetry": 0.32, "isotope": "14N", "quadrupole_coupling_size_MHz": 4.46, "highest_NQR_line_MHz": 3.7}, "N3": {"Vzz_1e21_V_per_m2": -8.91, "asymmetry": 0.47, "isotope": "14N", "quadrupole_coupling_size_MHz": 4.4, "highest_NQR_line_MHz": 3.81}, "S1": {"Vzz_1e21_V_per_m2": 2.87, "asymmetry": 0.22, "isotope": "33S", "quadrupole_coupling_size_MHz": 4.81, "highest_NQR_line_MHz": 2.42}, "S2": {"Vzz_1e21_V_per_m2": 1.96, "asymmetry": 0.18, "isotope": "33S", "quadrupole_coupling_size_MHz": 3.28, "highest_NQR_line_MHz": 1.65}, "Cl": {"Vzz_1e21_V_per_m2": 36.1, "asymmetry": 0.16, "Vzz_axis": "towards a neighbouring C", "isotope": "35Cl", "quadrupole_coupling_size_MHz": 71.4, "highest_NQR_line_MHz": 35.9}}}, "ground_state": {"method": "r²SCAN+rVV10", "program": "dft", "energy_above_hull_meV_per_atom": 282, "magnetic_order": "none"}, "notes_on_the_results": {"notes": ["By Löwdin's projections, Cl's p orbital along the axis of Vzz holds 1.25 electrons, and the two across it 1.93 each on average. These counts move charge from anions to cations, so they compare only between sites with like neighbours, and to about 0.03 electron. In our tests such counts followed large changes of a gradient, but not always those of about 10%.", "Where the asymmetry is near 1, Vzz's sign and axis say little."]}, "run_times": {"this_property": ["r²SCAN+rVV10 single point with electric field gradients (50 atoms, 72 k-points): 19 s on 16 vCPUs (AMD EPYC).", "r²SCAN+rVV10 single point (50 atoms, 72 k-points): 74 s on 16 vCPUs (Intel Xeon).", "Together these used 25 vCPU-minutes."]}}